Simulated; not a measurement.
{"formula": "LiVH4P4O14", "space_group": "P-1", "property": "relaxed structure and formation energy", "method": {"name": "r²SCAN+U+rVV10 (U = 1 eV on V)", "program": "dft", "known_error": "On oxides and halides with a U in our tests, it missed measured formation enthalpies by 0.03 eV per atom and volumes by 2% on average. Its competing phases and elements may have used any of our builds. Put on one zero, their energies agreed within 0.13 meV per atom in nine of ten, but about one magnetic run in fifty ended in another state."}, "notes": ["The hull is built from a list of measured and predicted phases of these elements, in the same method. Most of those were relaxed by a learned potential and then loosely by DFT, which in a few left the potential's cell as it was.", "The energies of the metals with a U, and of O₂, F₂ and Cl₂, each have a shift that is fitted to measured formation enthalpies.", "A label such as H1 counts that element's sites, in the structure's order.", "The formation energy is relative to bcc Li, V's fitted energy, H₂ molecules, black P (measured enthalpies usually start from red P or else from white P, which lies higher) and O₂'s fitted energy.", "Its gap is called direct or indirect in the zone of the magnetic cell, which is twice as large as the crystal's primitive cell and folds its bands.", "In our tests on oxides, the gap in r²SCAN with a U missed measured ones by 0.5 eV on average, and was about as often too wide as too narrow.", "r²SCAN+U+rVV10 can choose the wrong magnetic order, or give one to a crystal that really has none."], "caution": "Some of these results are doubtful; see the notes after them.", "structure": {"cell": {"a": 5.303, "b": 6.994, "c": 7.504, "alpha": 87.26, "beta": 80.33, "gamma": 65.51}, "sites": [["Li", "1a", 0, 0, 0], ["V", "1c", 0, 0.5, 0], ["H", "2i", 0.0415, 0.8189, 0.445], ["H", "2i", 0.3334, 0.0585, 0.6735], ["P", "2i", 0.3332, 0.2468, 0.3174], ["P", "2i", 0.3647, 0.6577, 0.226], ["O", "2i", 0.1246, 0.2922, 0.1891], ["O", "2i", 0.1692, 0.695, 0.0887], ["O", "2i", 0.2254, 0.2159, 0.5085], ["O", "2i", 0.2249, 0.8233, 0.3827], ["O", "2i", 0.3585, 0.3365, 0.848], ["O", "2i", 0.4254, 0.4366, 0.3155], ["O", "2i", 0.3818, 0.9395, 0.7597]], "relaxed_in": "r²SCAN+U+rVV10 (U = 1 eV on V)", "before_relaxation": {"source": "a calculated one from the Materials Project", "space_group": "P-1", "cell": {"a": 5.231, "b": 7.188, "c": 8.077, "alpha": 81.72, "beta": 81.16, "gamma": 69.44}, "sites": [["Li", "1a", 0, 0, 0], ["V", "1c", 0, 0.5, 0], ["H", "2i", 0.104, 0.7969, 0.4326], ["H", "2i", 0.3081, 0.021, 0.6276], ["P", "2i", 0.3194, 0.2201, 0.3095], ["P", "2i", 0.3769, 0.6258, 0.2275], ["O", "2i", 0.1669, 0.2542, 0.1553], ["O", "2i", 0.1823, 0.6859, 0.0898], ["O", "2i", 0.1827, 0.1568, 0.4756], ["O", "2i", 0.2861, 0.7819, 0.358], ["O", "2i", 0.3241, 0.4054, 0.8318], ["O", "2i", 0.3507, 0.4279, 0.3375], ["O", "2i", 0.3809, 0.9276, 0.7318]]}}, "values": {"formation_energy_eV_per_atom": -2.132, "energy_above_hull_meV_per_atom": 13, "band_gap_eV": 1.94, "gap_is_direct": false, "least_direct_gap_eV": 1.96, "density_g_per_cm3": 2.73, "volume_Å3_per_atom": 10.4, "magnetic_order": "antiferromagnetic", "kind_of_order_is_decided_in_this_method": true, "net_moment_μB_per_formula_unit": 0.0, "dimensions_of_bonding": 2, "is_polar": false, "nearest_neighbours_Å": {"H–O": 1.0, "P–O": 1.49, "V–O": 1.95, "Li–O": 2.07}, "neighbours": {"Li": "4 O (2 at 2.07 and 2 at 2.38 Å, the nearest two 180° apart) [LiO₄ square, uneven bonds, angles 86 to 94°]", "V": "6 O (2 at 1.95, 2 at 1.97 and 2 at 2.10 Å) [VO₆ octahedron, angles 86 to 94°]", "H1 and H2": "1 O at 1.00 to 1.02 Å, facing 1 O at 1.52 to 1.63 Å (O–H···O 165°)", "P1 and P2": "4 O at 1.49 to 1.59 Å", "O1 and O5": "1 P at 1.50 to 1.51 Å and 1 V at 1.95 to 1.97 Å (P–O–V 134 to 141°)", "O2": "1 P at 1.52 Å, 1 Li at 2.07 Å and 1 V at 2.10 Å", "O3": "1 P at 1.49 Å", "O4": "1 H at 1.02 Å and 1 P at 1.55 Å", "O6": "2 P at 1.58 and 1.59 Å (140° apart)", "O7": "1 H at 1.00 Å, 1 P at 1.57 Å and 1 Li at 2.38 Å"}, "shortest_distances_of_other_pairs_Å": {"Li–V": 3.5}, "lowest_mixture_of_other_formulas": [{"formula": "VHP2O7", "space_group": "P2_1/c", "share_of_atoms": 0.458, "formation_energy_eV_per_atom": -2.317, "structure_is_by_analogy": true}, {"formula": "H3PO4", "space_group": "P2_1/c", "share_of_atoms": 0.333, "formation_energy_eV_per_atom": -1.667, "structure_is_from": "the Materials Project"}, {"formula": "LiPO3", "space_group": "C2/c", "share_of_atoms": 0.208, "formation_energy_eV_per_atom": -2.528, "structure_is_from": "our own calculations"}], "energy_above_that_mixture_meV_per_atom": 13}, "notes_on_the_results": {"notes": ["DFT reaches this structure both by itself and after a learned potential has taken the relaxation's first steps. No distortion of lower symmetry was looked for, except any that an order of spins or orbitals brings, so the crystal may be unstable against one.", "The crystal's relaxation moved far from the starting structure.", "Through its 4 O, Li shares corners with 2 V and 4 P. Through its 6 O, V shares corners with 2 Li and 6 P. Through its 4 O, P1 shares corners with 1 Li, 1 V and 1 P (P–O–P 140°). Through its 4 O, P2 shares corners with 1 Li, 2 V and 1 P (P–O–P 140°).", "The strongest bonds, judged by their lengths, form layers, and the shortest contact between those is H–O at 1.52 Å. Between atoms other than H it is O–O at 2.51 Å.", "Occupations of the d shells' natural orbitals, out of 1 for each spin, with U = 1 eV on V: V, majority 0.99 × 2, 0.25, 0.18, 0.14 and minority 0.21, 0.17, 0.10, 0.06, 0.05.", "The electrons with a U may settle in several states, and this is the lowest that a search found in this cell."]}, "run_times": {"relaxation_and_ground_state": ["The learned potential PET-OMat, first guess at the structure, which DFT may not use (24 atoms): 9 s on 4 vCPUs (AMD EPYC).", "r²SCAN+U+rVV10 single point, 24 runs (spin-polarised): from 7 s (48 atoms, 12 k-points, light settings) to 66 s (48 atoms, 36 k-points, light settings) on 16 vCPUs, summing to 8.2 min.", "r²SCAN+U+rVV10 single point (24 atoms, 24 k-points, light settings): 18 s on 4 vCPUs (Intel Xeon).", "r²SCAN+U+rVV10 search for the lowest filling of the orbitals, 2 runs (24 atoms, 12 k-points, spin-polarised, light settings): 54 s to 1.8 min each on 4 vCPUs (AMD EPYC).", "r²SCAN+U+rVV10 search for the lowest filling of the orbitals (48 atoms, 6 k-points, spin-polarised, light settings): 27 s on 16 vCPUs (Intel Xeon).", "r²SCAN+U+rVV10 relaxation, 9 runs (spin-polarised): from 21 s (24 atoms, 24 k-points, 2 steps) to 3.1 min (48 atoms, 18 k-points, 16 steps) on 16 vCPUs (Intel Xeon), summing to 11 min.", "r²SCAN+U+rVV10 single point with band energies, 2 runs (48 atoms, 96 k-points, spin-polarised): 2.1 min (bands at 107 k-points) and 2.4 min (bands at 53 k-points) on 16 vCPUs (Intel Xeon).", "Together these used 6.7 vCPU-hours."]}}